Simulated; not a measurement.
{"formula": "Ba2GeSb4S10", "space_group": "P4_2/mbc", "property": "point defect", "of": {"defect": "Te on Sb's site", "site": ["Sb", "8h", 0.1309, 0.4126, 0]}, "method": {"name": "DD-RSH-CAM supercell at one k-point, with the atoms held where r²SCAN+rVV10 left them after a search in PBEsol, and corrected for its size", "program": "VASP 6.6.1, with our DFT code for the band gap and the permittivities, and pydefect 0.10.1 for the correction", "known_error": "Seventeen donors' levels were 0.19 eV from measured ones on average, but the six deeper than 0.1 eV were 0.4 off and the worst 1.7."}, "notes": ["VASP then ran DD-RSH-CAM on four of the defect's structures and on the perfect cell, with the atoms held. Those are the states that were stable in r²SCAN or might become so, and the hybrid hasn't tested any other charge. The valence-band top is the perfect cell's highest level, moved by r²SCAN's step from its k-point to the true top, and the gap of 2.1 eV is DD-RSH-CAM's by our DFT code. These values leave out spin–orbit coupling, which hardly changes the ground state's gap. DD-RSH-CAM's share of exact exchange falls from 100% at short range to 14% at long range, which is the inverse of the crystal's electronic permittivity, and is half way between at 0.4 Å.", "Only the nearest neighbours are listed, so longer bonds may be left out.", "The remaining notes are on the crystal's structure and ground state.", "The gap in r²SCAN+rVV10 is typically 20 to 30% too narrow, by our tests."], "caution": "Some of these results are doubtful; see the notes after them.", "values": {"host_band_gap_eV": 2.13, "stable_charges": [1, -1], "transition_levels": [{"charges": "+1/-1", "above_valence_band_eV": 1.21, "below_conduction_band_eV": 0.92}]}, "structure": {"cell": {"a": 11.393, "c": 13.569}, "sites": [["Ba", "8g", 0.2334, 0.7334, 0.25], ["Ge", "4b", 0, 0, 0.25], ["Sb", "8h", 0.039, 0.845, 0], ["Sb", "8h", 0.1309, 0.4126, 0], ["S", "8h", 0.2306, 0.7437, 0], ["S", "16i", 0.0192, 0.1531, 0.3492], ["S", "16i", 0.021, 0.3185, 0.1335]], "relaxed_in": "r²SCAN+rVV10", "starting_structure": "a measured one from the Crystallography Open Database"}, "ground_state": {"method": "r²SCAN+rVV10", "program": "our DFT code", "energy_above_hull_meV_per_atom": 0, "magnetic_order": "none"}, "notes_on_the_results": {"notes": ["Charges from +1 to −1 were calculated, in a supercell of 68 atoms whose images lie 11.4 Å apart. There, at one mean-value k-point, away from Γ, VASP relaxed ten defect structures with PBEsol, and then, with r²SCAN+rVV10, the best at each charge that the defect held. A relaxation stops, often at its first step in the second functional, once it is predicted to gain under 4 meV more in the first or 8 meV in the second, and that gain is counted. One that runs out of steps may have up to 50 meV left. The size correction (after Kumagai and Oba) uses a static permittivity of 18 to 26 by axis. Of two sites it is on the one that is lowest at a charge of +1, by 0.07 eV in PBEsol. Its other charges were started only there, and on another site its levels may differ.", "As the Fermi level rises through the gap, the defect's charge goes from +1 to −1. (+1/−1) lies 1.21 eV above the valence-band top and 0.92 eV below the conduction-band bottom. It takes more than one electron at once (negative U), and there the charge 0 lies 0.11 eV higher.", "Counting from the valence-band top, the study from r²SCAN+rVV10's energies, in HSE06's gap of 1.9 eV, has (+1/−1) at 1.03 eV. That puts (+1/−1) 0.83 eV below HSE06's conduction-band bottom.", "At a charge of +1, it has 3 S at 2.36 to 2.43 Å, where Sb had 3 S at 2.45 to 2.49 Å. At a charge of −1, it has 2 S at 2.43 Å and 1 Sb at 2.94 Å, where Sb had 3 S at 2.45 to 2.49 Å (of which 1 S is now 3.30 Å away), and lies 0.6 Å off the site."]}, "run_times": {"this_property": ["Our DFT code, r²SCAN DFPT permittivity and Born charges with their ground state (68 atoms, 3×3×3 k-mesh, further k-points of its own for the field's response): 2.2 min on 16 vCPUs (AMD EPYC).", "Our DFT code, RPA@r²SCAN dielectric matrix at one q-point with its ground state (68 atoms, 1 k-point, 7,348 empty bands, 100 eV screening cutoff): 65 min on 16 vCPUs (AMD EPYC).", "Our DFT code, DD-RSH-CAM single point (68 atoms, 2 k-points): 12 min on 32 vCPUs (AMD EPYC).", "Our DFT code, r²SCAN single point, 2 runs (68 atoms): 13 s (8 k-points) and 27 s (36 k-points) on 16 vCPUs (AMD EPYC).", "Our DFT code, r²SCAN single point with band energies, 3 runs (68 atoms): from 19 s (8 k-points, bands at 3 k-points) to 44 s (8 k-points, bands at 21 k-points) on 16 vCPUs (AMD EPYC), summing to 94 s.", "Our DFT code, HSE06 single point (68 atoms, 2 k-points): 6.5 min on 32 vCPUs (AMD EPYC).", "Our DFT code, r²SCAN DFPT Γ-point phonons, permittivity and Born charges with their ground state (68 atoms, 3×3×3 k-mesh, further k-points of its own for the field's response): 12 min on 16 vCPUs (AMD EPYC).", "pydefect, finite-size charge corrections, 17 runs: 2 to 3 s each on 4 vCPUs, summing to 39 s.", "Its runs, timed or not, include those on the perfect crystal, and the semilocal search for the defect's structures."]}}